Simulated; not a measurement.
{"formula": "CuZn", "space_group": "C2/m", "property": "electric field gradients and quadrupole couplings", "method": {"name": "r²SCAN", "program": "our DFT code", "known_error": "In our tests on 74 crystals, 83 quadrupole couplings of various elements lay typically 10% from the measured ones, and within 25% four times in five, though small ones can be far off."}, "notes": ["The gradients are for atoms at rest. Vzz is the tensor's principal value of largest size. A coupling is the size of eQVzz/h, for the isotope's tabulated quadrupole moment Q (Stone, IAEA, INDC(NDS)-0833, 2021)."], "caution": "Some of these results are doubtful; see the notes after them.", "values": {"sites": {"Cu": {"Vzz_1e21_V_per_m2": 1.74, "asymmetry": 0.2, "Vzz_axis": "at 39° to its shortest bond (to Zn)", "isotope": "63Cu", "quadrupole_coupling_size_MHz": 9.25, "highest_NQR_line_MHz": 4.65}, "Zn": {"Vzz_1e21_V_per_m2": -1.23, "asymmetry": 0.56, "isotope": "67Zn", "quadrupole_coupling_size_MHz": 3.64, "highest_NQR_line_MHz": 1.03}}}, "structure": {"cell": {"a": 9.323, "b": 2.723, "c": 4.32, "beta": 114.43}, "sites": [["Cu", "4i", 0.128, 0, 0.3169], ["Zn", "4i", 0.3792, 0, 0.1869]], "relaxed_in": "r²SCAN", "starting_structure": "a calculated one from the Alexandria database"}, "ground_state": {"method": "r²SCAN", "program": "our DFT code", "energy_above_hull_meV_per_atom": 18, "magnetic_order": "none"}, "repeats": [{"of": "a calculation of field gradients", "report": ["Electric field gradients at Cu, by VASP in r²SCAN, for the crystal at rest. Vzz is the tensor's principal value of largest size, in 10²¹ V/m², and η its asymmetry. C_Q is the size of eQVzz/h, for ⁶³Cu, which has spin 3/2 and Q = −220 mb. Every atom is held where it was in our DFT code's calculation of the field gradients.", "Cu: Vzz = +1.63 at 39° to its shortest bond (to Zn) and η = 0.21, so ⁶³Cu has C_Q = 8.65 MHz and its NQR line at 4.36 MHz.", "Vzz at other sites: Zn −1.08.", "In our tests in r²SCAN, gradients of over 10²¹ V/m² differed between the two codes by 2.5% in the median, and by 14% or more at one site in ten.", "The number of sites follows from the structure, which the repeat holds, so it isn't checked."]}], "notes_on_the_results": {"notes": ["By Löwdin's projections, Cu's d orbitals hold 9.82 electrons, and dxy + dx²−y² − (dxz + dyz)/2 − dz² is +0.01, with z along the axis of Vzz. These counts move charge from anions to cations, so they compare only between sites with like neighbours, and to about 0.03 electron. A positive imbalance makes Vzz more positive, but uneven p orbitals, which aren't counted, often outweigh it.", "At Zn, a coarser mesh of k-points may change the gradient by up to a quarter, or by 0.04 × 10²¹ V/m² where it is small.", "The remaining notes are on the crystal's structure and ground state.", "Another structure of this formula, a measured one (COD 9008814) in space group Pm-3m, lies 16 meV per atom below the crystal."]}, "run_times": {"this_property": ["Our DFT code, r²SCAN single point with electric field gradients, 2 runs (4 atoms): 10 s (8,192 k-points) and 1.9 min (21,952 k-points) on 16 vCPUs.", "Our DFT code, r²SCAN single point (4 atoms, 4,320 k-points): 26 s on 16 vCPUs (Intel Xeon).", "Together these used 39 vCPU-minutes."]}}